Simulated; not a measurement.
{"formula": "Rh2NiGa", "space_group": "Fm-3m", "property": "Bader charges", "method": {"name": "r²SCAN, with Bader's analysis of the density", "program": "our DFT code", "known_error": "In our tests on over 100 crystals, our DFT code's and VASP's mean charges of an element differed by 0.01 e in the median, and by about 0.3 e at most, in perchlorates, where our DFT code's match a calculation with all the electrons."}, "notes": ["A Bader charge is not an oxidation state: in a salt it's usually smaller, and in an alloy it also counts how the atoms share the space.", "Our own script averages the atoms' charges, and gives any maximum of the density on a bond between two like atoms of a non-metal or metalloid to those atoms.", "Electrons between the atoms, as in an electride, count as an atom's unless the density has a maximum there.", "The remaining notes are on the crystal's structure and ground state.", "r²SCAN can give a metal moments that are too large, or that the real one lacks, and can choose the wrong order."], "structure": {"cell": {"a": 5.923}, "sites": [["Rh", "8c", 0.25, 0.25, 0.25], ["Ni", "4a", 0, 0, 0], ["Ga", "4b", 0.5, 0.5, 0.5]], "relaxed_in": "r²SCAN", "starting_structure": "a calculated one from the Open Quantum Materials Database"}, "values": {"mean_charges_e": {"Rh": -0.46, "Ni": 0.29, "Ga": 0.63}, "mean_basin_volumes_Å3": {"Rh": 15.5, "Ni": 10.3, "Ga": 10.6}}, "ground_state": {"method": "r²SCAN", "program": "our DFT code", "energy_above_hull_meV_per_atom": 0, "magnetic_order": "ferromagnetic"}, "run_times": {"this_property": ["Our DFT code, r²SCAN single point with Bader charges (4 atoms, 16×16×16 k-mesh, spin-polarised): 33 s on 4 vCPUs (AMD EPYC)."]}}